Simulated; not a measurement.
{"formula": "Ba3Sr8Ca", "space_group": "P-31m", "property": "magnetic moments under pressure", "method": {"name": "r²SCAN, from cells of slightly less and more volume with the shape and atoms relaxed, at 0 K", "program": "dft", "known_error": "In our tests of r²SCAN on three strongly magnetic metals, the net moment's fall with pressure was within 12% of the measured one in two of them, but three times too small in YFe₂, and in 29 crystals whose d ln m/d ln V was 1 or more, another meta-GGA found no magnetic order in half, and typically differed by a factor of two in the rest."}, "caution": "The crystal's structure or ground state is in some doubt; see the notes after the results.", "values": {"log_moment_slope_with_log_volume": -0.15, "hydrostatic_bulk_modulus_GPa": 11.0}, "structure": {"cell": {"a": 7.523, "c": 14.196}, "sites": [["Ba", "1a", 0, 0, 0], ["Ba", "2c", "1/3", "2/3", 0], ["Sr", "2d", "1/3", "2/3", 0.5], ["Sr", "6k", 0.3304, 0, 0.2579], ["Ca", "1b", 0, 0, 0.5]], "relaxed_in": "r²SCAN", "starting_structure": "a calculated one from the Alexandria database"}, "ground_state": {"method": "r²SCAN", "program": "dft", "energy_above_hull_meV_per_atom": 12, "magnetic_order": "antiferromagnetic", "kind_of_order_is_decided_in_this_method": false}, "notes_on_the_results": {"notes": ["With 2% less and more volume (steps of 0.02 in ln V), and the shape and atoms relaxed, in the same magnetic order, the pressure changes by +0.23 and −0.21 GPa, which is a bulk modulus of 11.0 GPa. Each 1% of volume changes a by 0.33% and c by 0.33%.", "The integral of the spin density's size, which is 0.58 μB per atom, changes by +0.38% when squeezed and by −0.23% when stretched, so d ln m/d ln V is −0.15.", "The remaining notes are on the crystal's structure and ground state.", "The magnetic order is undecided, since the lowest states are too close to rank with confidence. Only some starts reach its moments, and DFT often gives such a metal moments that the real one lacks, so this one's may not be real."]}, "run_times": {"this_property": ["r²SCAN relaxation in a fixed cell, 7 runs (24 atoms, 98 k-points, spin-polarised): from 2.2 min to 4.5 min (both of those: 2 steps) on 16 vCPUs (AMD EPYC), summing to 21 min."]}}